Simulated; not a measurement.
{"formula": "K2Cu2USe4", "space_group": "C2/m", "property": "altermagnetism and spin splitting", "method": {"name": "r²SCAN+rVV10", "program": "dft", "known_error": "Its classing of a given order agreed with a second analysis for all 137 antiferromagnets in our tests, so it is as sure as the calculated order and structure."}, "notes": ["These values belong to the calculated collinear order, which may well not be the real one, and another order would have others.", "The values leave out spin–orbit coupling.", "The remaining notes are on the crystal's structure and ground state.", "A partly filled 5f shell has several states in r²SCAN, and a calculation can end in one that is up to 0.1 eV per atom above the lowest, with another gap and another ranking of the magnetic orders.", "The moments on uranium are the spins alone, without the orbital moment, which opposes the spin and is usually as large or larger. The real moments on uranium, and their order, may be quite different, or they may vanish.", "r²SCAN puts the filled 5f levels of uranium too high and the empty ones too low, so the real gap may be much wider than r²SCAN's.", "r²SCAN+rVV10 can choose the wrong magnetic order, or give one to a crystal that really has none."], "caution": "The crystal's structure or ground state is in some doubt; see the notes after the results.", "values": {"is_altermagnet": false, "largest_spin_moment_within_a_sphere_μB": 2.04}, "structure": {"cell": {"a": 14.761, "b": 4.08, "c": 7.798, "beta": 109.92}, "sites": [["K", "4i", 0.1349, 0, 0.5624], ["Cu", "4i", 0.3172, 0, 0.0112], ["U", "2a", 0, 0, 0], ["Se", "4i", 0.2014, 0, 0.1818], ["Se", "4i", 0.4786, 0, 0.2403]], "relaxed_in": "r²SCAN+rVV10", "starting_structure": "a calculated one from the Alexandria database"}, "ground_state": {"method": "r²SCAN+rVV10", "program": "dft", "energy_above_hull_meV_per_atom": 0, "magnetic_order": "antiferromagnetic"}, "notes_on_the_results": {"notes": ["In the calculated order, spins are parallel out to 4.08 Å, and opposed in all of the U–U pairs at 7.66 Å and in none at 7.80 Å. The real crystal's pattern can be another.", "It isn't an altermagnet, since a translation takes one spin's atoms to the other's, which makes the two spins' bands the same at every k-point. None of the orders that were searched is one.", "The remaining notes are on the crystal's structure and ground state.", "The ground state's band edges weren't searched for again with spin–orbit coupling, so its gap with that may be too wide."]}}